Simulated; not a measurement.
{"material": "amorphous SiO₂/largely crystalline HfO₂ with an oxide layer of 50% Ge and 50% Ho", "family": "dipole layers between amorphous silica and largely crystalline hafnia", "design": {"dopant": "Ho", "codopant": "Ge", "share": 50}, "added_cations_1e14_per_cm2": {"Ge": 3.63, "Ho": 3.63}, "method": "Learned potentials made this structure. NEP89 quenched the two films, and PET-MAD relaxed them, and then, with every mass set to 25 u, melted the middle of the stack at 5000 K, held it at 3200 K for 4.5 ps, cooled it to 1400 K in 9 ps and then to 100 K, and relaxed it. r²SCAN in our DFT code at 500 eV (PAW, Γ point, dipole correction) then relaxed it for up to 12 steps, towards 0.12 eV/Å. Atoms tagged 0 stayed where the potentials put them, and those tagged 2 moved as one body. The undoped stacks' and crystalline oxides' values were calculated beforehand in our DFT code, with the same PAW files. A threshold shift is the vacuum step of a blank, which is the same stack with a layer of HfO₂, less this stack's. The learned potential is poor for open 4f shells, so it melted Y in place of Ho, and only the DFT relaxation tells the two apart. There Ho is trivalent, with its 4f electrons held in the core, so their levels are left out of the gap.", "check_against_measurements": "This method missed its check: for six elements, differences between mean shifts were 0.32 V off, where 0.25 was allowed and predicting no change gives 0.44. That supports a large change's direction, and not its size. The other quantities are unchecked. No measured shift was compared for Ge. No measured shift was compared for Ho.", "limits": "There is no silicon channel, gate metal or fixed charge, and the layer was put at the interface by hand. The potentials have no explicit long-range electrostatics. PET-MAD's energies favour large dipoles more than r²SCAN's do, so it probably exaggerates differences between layers. The slab's free faces can set its gap. The melt's height is fixed by an assumed volume for each oxide, which the added thickness mostly repeats.", "note": "This is one small glass. Its step scatters from glass to glass by 0.6 to 1.2 V, depending on the layer, so only the mean of many is a prediction. A state's shares are as our DFT code divides it among the atoms, and another division would give other shares.", "caution": "Some of these results are doubtful; see the notes after them.", "zero_of_the_shifts": "The blank only adds HfO₂ to HfO₂, which should shift nothing, yet its vacuum step lies 0.26 ± 0.05 V from that of the stack with no layer, for an unknown cause. So the zero of these shifts is unsure by about that much, and those from the blank were mostly more negative than the measured ones. This layer's mean shift is negative from the blank and positive from the stack with no layer, so the calculation doesn't show which way it moves a threshold.", "threshold_shift_of_all_cells_V": {"mean": -0.225, "standard_error": 0.069, "cells": 126, "mean_from_the_stack_with_no_layer": 0.033}, "r2SCAN": {"vacuum_step_hafnia_less_silica_eV": -1.185, "slab_gap_eV": 3.905, "highest_filled_state_shares": {"O": 0.94, "Si": 0.0, "Hf": 0.05, "Ge": 0.0, "Ho": 0.01}, "lowest_empty_state_shares": {"O": 0.61, "Si": 0.04, "Hf": 0.07, "Ge": 0.22, "Ho": 0.06}, "threshold_shift_V": -0.495, "largest_force_left_eV_per_angstrom": 0.326, "dopants": {"Ge": {"effective_coordination_number": 4.14, "oxygen_bond_angstrom": 1.767, "share_of_its_oxygens_on_Si": 0.31, "share_of_its_oxygens_on_Hf": 0.38}, "Ho": {"effective_coordination_number": 4.34, "oxygen_bond_angstrom": 2.202, "share_of_its_oxygens_on_Si": 0.41, "share_of_its_oxygens_on_Hf": 0.47}}, "Si_O_Si_bridges": 43, "oxygens_on_one_Si": 10, "O_O_bonds": 0}, "structure_from_the_learned_potentials": {"cell_angstrom": [10.5, 10.5, 29.0], "elements": "O O Si O O Si O Si Si O O O Si O O O O O O O O O O Si O O O O O Si Si O Si Si O O O O Si O O O O Si Si O Si Si Si O O Si Si O Si O O O Si O O O Si O Si O O Si O O O Si O O Hf O O O Hf O Hf O O O O O O Hf O O Hf O O O O O Hf O Hf O Hf O Hf O Hf Hf O Hf Hf Hf O Hf O O Hf O O Hf O Hf O Hf O O O O O O O O Hf Hf O Hf O O O O Hf O Hf O O O O Ge O O O Ho O O O O Ho O O O Ho O Ge O Ge Ge O Ho", "tags": "1011100100000111101111000110011001011110001000101000001011010010000110101212212112111221121111211222112222122221212121221122122111121112222112121111111111111111111111", "positions_angstrom": [[6.837, 8.476, 11.454], [4.267, 9.809, 8.692], [1.447, 1.108, 11.297], [6.874, 5.097, 15.434], [0.486, 1.816, 10.202], [1.011, 0.326, 6.645], [6.202, 9.382, 6.772], [9.243, 0.243, 11.958], [4.406, 6.244, 7.114], [1.91, 1.123, 5.543], [3.037, 5.492, 7.504], [6.726, 3.792, 5.084], [10.164, 8.204, 6.532], [0.971, 6.28, 9.977], [8.817, 5.26, 13.608], [1.93, 7.9, 12.493], [9.926, 4.111, 10.453], [7.624, 4.59, 7.502], [2.59, 8.316, 9.955], [6.022, 0.559, 11.899], [0.368, 0.236, 12.16], [2.516, 0.321, 10.421], [8.337, 10.475, 7.762], [10.288, 6.881, 9.074], [7.386, 8.302, 8.811], [1.837, 3.941, 9.233], [8.545, 10.298, 13.33], [5.408, 3.419, 7.366], [9.9, 5.67, 8.068], [3.193, 7.902, 11.437], [5.764, 9.5, 12.22], [10.489, 1.35, 7.35], [3.357, 1.663, 6.07], [0.967, 4.711, 10.347], [8.288, 2.269, 6.43], [1.611, 4.601, 11.802], [2.262, 2.09, 12.276], [0.108, 8.821, 14.544], [8.022, 8.447, 10.318], [9.252, 4.658, 5.58], [2.946, 2.609, 7.351], [0.332, 9.541, 5.919], [4.27, 9.059, 11.76], [2.288, 4.052, 7.679], [7.985, 3.82, 6.112], [8.599, 2.178, 9.066], [9.563, 2.552, 10.295], [4.647, 9.438, 7.151], [2.741, 9.784, 9.211], [0.233, 6.815, 5.897], [1.908, 10.267, 7.869], [6.268, 4.406, 8.355], [8.918, 1.454, 7.669], [4.84, 5.424, 5.748], [2.345, 3.608, 12.855], [10.433, 8.205, 8.146], [3.983, 6.469, 11.632], [6.371, 3.773, 9.85], [7.622, 9.087, 7.426], [9.148, 7.263, 10.227], [4.16, 0.255, 6.298], [5.475, 5.844, 8.322], [7.319, 4.766, 13.902], [4.175, 7.852, 6.904], [10.364, 5.351, 6.535], [8.543, 8.26, 6.373], [1.026, 4.237, 6.678], [4.55, 5.579, 12.893], [6.174, 5.293, 12.798], [4.233, 2.712, 5.154], [8.767, 1.842, 11.582], [5.255, 3.833, 5.769], [4.752, 0.283, 16.089], [6.786, 0.801, 23.856], [7.164, 2.436, 19.612], [6.789, 4.3, 23.866], [1.535, 0.799, 23.856], [8.793, 2.427, 18.212], [2.83, 9.541, 23.487], [0.274, 6.106, 18.268], [6.981, 5.925, 19.808], [9.556, 2.548, 22.097], [5.681, 0.792, 20.134], [0.858, 3.022, 18.119], [6.266, 3.411, 17.893], [9.227, 7.8, 23.908], [6.834, 6.047, 21.904], [4.517, 4.262, 18.317], [5.68, 4.273, 20.224], [6.831, 9.55, 21.899], [1.723, 6.099, 19.722], [0.987, 0.887, 20.149], [5.692, 9.248, 18.252], [5.614, 7.779, 20.3], [6.835, 2.557, 21.902], [4.59, 7.856, 16.243], [9.784, 4.248, 18.397], [1.583, 6.045, 21.904], [2.833, 2.544, 23.49], [6.787, 7.802, 23.857], [6.994, 9.471, 19.816], [8.24, 4.27, 19.831], [8.082, 9.547, 23.482], [4.303, 9.543, 22.097], [0.169, 0.798, 22.382], [8.083, 2.546, 23.486], [8.32, 0.589, 19.941], [8.083, 6.047, 23.489], [2.831, 6.042, 23.492], [0.168, 7.797, 22.383], [3.976, 7.794, 23.914], [4.86, 0.644, 18.069], [3.981, 4.293, 23.916], [2.861, 7.764, 20.114], [5.417, 7.795, 22.386], [0.378, 7.801, 20.261], [4.305, 6.045, 22.103], [9.133, 0.396, 18.034], [1.534, 7.794, 23.859], [0.172, 4.298, 22.387], [3.685, 2.295, 18.602], [1.624, 9.517, 19.765], [9.227, 0.795, 23.907], [9.554, 9.549, 22.091], [5.522, 6.191, 18.3], [3.975, 0.789, 23.91], [1.585, 2.554, 21.903], [6.861, 1.058, 17.801], [0.494, 4.342, 20.256], [3.242, 9.847, 18.619], [4.265, 7.909, 18.693], [5.422, 4.297, 22.39], [3.0, 4.557, 19.672], [1.889, 2.728, 19.702], [2.862, 9.437, 14.668], [4.308, 2.547, 22.103], [1.581, 9.546, 21.9], [9.231, 4.296, 23.91], [5.417, 0.795, 22.384], [8.162, 7.708, 20.195], [9.511, 7.713, 18.728], [1.538, 4.297, 23.864], [4.145, 6.318, 14.262], [9.555, 6.048, 22.1], [8.184, 9.125, 18.082], [3.389, 6.329, 15.975], [7.185, 3.12, 13.827], [3.887, 4.732, 16.469], [3.955, 4.026, 12.785], [6.84, 6.975, 16.473], [1.601, 3.829, 14.237], [8.845, 9.836, 10.676], [8.193, 6.239, 18.065], [0.169, 9.499, 18.321], [7.58, 2.813, 16.224], [8.115, 8.274, 15.414], [9.063, 0.494, 15.974], [9.382, 4.151, 16.372], [6.407, 2.648, 11.742], [2.859, 6.72, 17.76], [9.055, 9.599, 14.872], [1.753, 6.778, 15.216], [4.539, 9.356, 15.153], [1.69, 8.266, 14.178], [5.718, 9.188, 13.865], [0.034, 5.111, 14.864]]}, "structure_after_r2SCAN": {"cell_angstrom": [10.5, 10.5, 29.0], "elements": "O O Si O O Si O Si Si O O O Si O O O O O O O O O O Si O O O O O Si Si O Si Si O O O O Si O O O O Si Si O Si Si Si O O Si Si O Si O O O Si O O O Si O Si O O Si O O O Si O O Hf O O O Hf O Hf O O O O O O Hf O O Hf O O O O O Hf O Hf O Hf O Hf O Hf Hf O Hf Hf Hf O Hf O O Hf O O Hf O Hf O Hf O O O O O O O O Hf Hf O Hf O O O O Hf O Hf O O O O Ge O O O Ho O O O O Ho O O O Ho O Ge O Ge Ge O Ho", "tags": "1011100100000111101111000110011001011110001000101000001011010010000110101212212112111221121111211222112222122221212121221122122111121112222112121111111111111111111111", "positions_angstrom": [[6.893, 8.367, 11.4], [4.267, 9.809, 8.692], [1.437, 1.074, 11.252], [7.023, 5.329, 14.931], [0.498, 1.808, 10.158], [1.011, 0.326, 6.645], [6.202, 9.382, 6.772], [9.222, 0.266, 11.926], [4.406, 6.244, 7.114], [1.91, 1.123, 5.543], [3.037, 5.492, 7.504], [6.726, 3.792, 5.084], [10.164, 8.204, 6.532], [0.981, 6.267, 9.958], [8.927, 5.193, 13.085], [1.958, 7.798, 12.207], [9.944, 4.107, 10.403], [7.624, 4.59, 7.502], [2.609, 8.217, 9.731], [6.004, 0.464, 11.699], [0.345, 0.264, 12.136], [2.471, 0.189, 10.433], [8.337, 10.475, 7.762], [10.288, 6.881, 9.074], [7.386, 8.302, 8.811], [1.875, 3.933, 9.242], [8.528, 10.384, 13.315], [5.408, 3.419, 7.366], [9.9, 5.67, 8.068], [3.232, 7.773, 11.183], [5.794, 9.407, 12.04], [10.489, 1.35, 7.35], [3.357, 1.663, 6.07], [0.976, 4.703, 10.33], [8.288, 2.269, 6.43], [1.58, 4.575, 11.812], [2.312, 2.054, 12.174], [0.219, 8.907, 14.171], [8.065, 8.427, 10.289], [9.252, 4.658, 5.58], [2.946, 2.609, 7.351], [0.332, 9.541, 5.919], [4.32, 8.896, 11.586], [2.288, 4.052, 7.679], [7.985, 3.82, 6.112], [8.599, 2.178, 9.066], [9.577, 2.553, 10.277], [4.647, 9.438, 7.151], [2.734, 9.741, 9.166], [0.233, 6.815, 5.897], [1.908, 10.267, 7.869], [6.268, 4.406, 8.355], [8.918, 1.454, 7.669], [4.84, 5.424, 5.748], [2.438, 3.555, 12.768], [10.433, 8.205, 8.146], [3.982, 6.319, 11.258], [6.365, 3.737, 9.815], [7.622, 9.087, 7.426], [9.174, 7.246, 10.224], [4.16, 0.255, 6.298], [5.475, 5.844, 8.322], [7.427, 4.797, 13.48], [4.175, 7.852, 6.904], [10.364, 5.351, 6.535], [8.543, 8.26, 6.373], [1.026, 4.237, 6.678], [4.629, 5.524, 12.539], [6.234, 5.237, 12.381], [4.233, 2.712, 5.154], [8.767, 1.846, 11.539], [5.255, 3.833, 5.769], [4.817, 0.426, 15.597], [7.083, 0.854, 23.247], [7.361, 2.562, 19.044], [7.086, 4.354, 23.257], [1.832, 0.852, 23.248], [8.957, 2.534, 17.694], [3.128, 9.594, 22.878], [0.478, 6.117, 17.65], [7.262, 6.082, 19.181], [9.854, 2.602, 21.488], [5.941, 0.838, 19.602], [0.931, 2.716, 17.65], [6.55, 3.585, 17.261], [9.525, 7.854, 23.3], [7.132, 6.1, 21.295], [4.798, 4.316, 17.754], [5.958, 4.326, 19.627], [7.128, 9.604, 21.29], [1.963, 6.164, 19.097], [1.071, 0.857, 19.527], [6.066, 9.267, 17.626], [5.928, 7.847, 19.708], [7.132, 2.61, 21.293], [4.624, 7.932, 15.842], [10.018, 4.275, 17.836], [1.88, 6.098, 21.295], [3.13, 2.598, 22.881], [7.084, 7.855, 23.248], [7.368, 9.68, 19.196], [8.517, 4.437, 19.219], [8.38, 9.6, 22.874], [4.6, 9.596, 21.488], [0.466, 0.852, 21.774], [8.381, 2.6, 22.878], [8.635, 0.879, 19.49], [8.38, 6.101, 22.88], [3.129, 6.096, 22.883], [0.465, 7.851, 21.774], [4.274, 7.848, 23.305], [5.068, 0.7, 17.563], [4.278, 4.346, 23.307], [3.148, 7.784, 19.605], [5.714, 7.848, 21.777], [0.626, 7.835, 19.612], [4.603, 6.098, 21.494], [9.963, 0.768, 17.891], [1.832, 7.848, 23.25], [0.469, 4.351, 21.778], [3.923, 2.342, 18.091], [1.939, 9.469, 19.19], [9.525, 0.848, 23.299], [9.852, 9.602, 21.482], [5.721, 6.251, 17.728], [4.273, 0.843, 23.301], [1.883, 2.608, 21.294], [6.947, 1.228, 17.323], [0.776, 4.355, 19.616], [3.587, 9.868, 18.156], [4.567, 7.973, 18.184], [5.719, 4.35, 21.782], [3.219, 4.576, 19.076], [2.154, 2.78, 19.152], [2.935, 9.531, 14.23], [4.605, 2.6, 21.494], [1.878, 9.599, 21.291], [9.528, 4.349, 23.301], [5.714, 0.848, 21.775], [8.458, 7.823, 19.532], [9.764, 7.86, 18.008], [1.836, 4.351, 23.256], [4.229, 6.371, 13.847], [9.853, 6.101, 21.491], [8.777, 9.6, 17.77], [3.485, 6.364, 15.548], [7.229, 3.148, 13.535], [3.982, 4.761, 15.984], [4.035, 3.96, 12.55], [6.918, 7.147, 15.928], [1.768, 3.799, 14.175], [8.847, 9.83, 10.658], [8.352, 6.458, 17.425], [0.716, 9.476, 17.612], [7.87, 2.667, 15.76], [8.53, 8.417, 15.452], [9.497, 0.756, 15.75], [9.582, 4.178, 15.839], [6.318, 2.571, 11.618], [3.046, 6.767, 17.328], [9.324, 9.79, 14.8], [1.837, 6.818, 14.859], [4.568, 9.434, 14.809], [1.773, 8.314, 13.851], [5.844, 9.093, 13.669], [0.145, 5.161, 14.34]]}, "notes_on_the_results": {"known_limit": "Where our DFT code holds a lanthanide's 4f shell in the core, it uses pslibrary's PAW files with an added f projector. That projector was set by agreement with VASP, so a repeat in VASP isn't wholly independent. "}, "run_times": ["melt and quench of 2 cells with the learned potential PET-MAD, 64 runs (166 atoms): 2,345 to 5,804 s each on 4 vCPUs (AMD EPYC, Intel Xeon).", "r²SCAN relaxation in our DFT code, 127 runs (166 atoms): 104 to 1,293 s each on 16 vCPUs (AMD EPYC, Intel Xeon).", "HSE06 single point in our DFT code, 4 runs (166 atoms): 643 to 992 s each on 16 vCPUs (AMD EPYC)."]}